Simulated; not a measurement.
{"material": "amorphous SiO₂/largely crystalline HfO₂ with an oxide layer of 75% Sc and 25% Zr", "family": "dipole layers between amorphous silica and largely crystalline hafnia", "design": {"dopant": "Sc", "codopant": "Zr", "share": 25}, "added_cations_1e14_per_cm2": {"Sc": 5.44, "Zr": 1.81}, "method": "Learned potentials made this structure. NEP89 quenched the two films, and PET-MAD relaxed them, and then, with every mass set to 25 u, melted the middle of the stack at 5000 K, held it at 3200 K for 4.5 ps, cooled it to 1400 K in 9 ps and then to 100 K, and relaxed it. r²SCAN at 500 eV (PAW, Γ point, dipole correction) then relaxed it for up to 12 steps, towards 0.12 eV/Å. Atoms tagged 0 stayed where the potentials put them, and those tagged 2 moved as one body. The undoped stacks' and crystalline oxides' values were calculated beforehand in the DFT code, with the same PAW files. A threshold shift is the vacuum step of a blank, which is the same stack with a layer of HfO₂, less this stack's.", "check_against_measurements": "This method missed its check: for six elements, differences between mean shifts were 0.32 V off, where 0.25 was allowed and predicting no change gives 0.44. That supports a large change's direction, and not its size. The other quantities are unchecked. Measured with Sc alone, in other stacks: −0.05 V for a whole film of its oxide, with fixed charge taken out (Adachi et al., ECS Transactions 11(4), 157, 2007). No measured shift was compared for Zr.", "limits": "There is no silicon channel, gate metal or fixed charge, and the layer was put at the interface by hand. The potentials have no explicit long-range electrostatics. PET-MAD's energies favour large dipoles more than r²SCAN's do, so it probably exaggerates differences between layers. The slab's free faces can set its gap. The melt's height is fixed by an assumed volume for each oxide, which the added thickness mostly repeats.", "note": "This is one small glass. Its step scatters from glass to glass by 0.6 to 1.2 V, depending on the layer, so only the mean of many is a prediction. A state's shares are as the DFT code divides it among the atoms, and another division would give other shares.", "zero_of_the_shifts": "The blank only adds HfO₂ to HfO₂, which should shift nothing, yet its vacuum step lies 0.26 ± 0.05 V from that of the stack with no layer, for an unknown cause. So the zero of these shifts is unsure by about that much, and those from the blank were mostly more negative than the measured ones. This layer's mean shift is negative from the blank and positive from the stack with no layer, so the calculation doesn't show which way it moves a threshold.", "threshold_shift_of_all_cells_V": {"mean": -0.124, "standard_error": 0.065, "cells": 127, "mean_from_the_stack_with_no_layer": 0.14}, "r2SCAN": {"vacuum_step_hafnia_less_silica_eV": -1.613, "slab_gap_eV": 3.742, "highest_filled_state_shares": {"O": 0.95, "Si": 0.02, "Hf": 0.0, "Zr": 0.0, "Sc": 0.03}, "lowest_empty_state_shares": {"O": 0.39, "Si": 0.0, "Hf": 0.6, "Zr": 0.0, "Sc": 0.0}, "threshold_shift_V": -0.216, "largest_force_left_eV_per_angstrom": 0.35, "dopants": {"Sc": {"effective_coordination_number": 4.42, "oxygen_bond_angstrom": 2.059, "share_of_its_oxygens_on_Si": 0.4, "share_of_its_oxygens_on_Hf": 0.6}, "Zr": {"effective_coordination_number": 4.34, "oxygen_bond_angstrom": 2.02, "share_of_its_oxygens_on_Si": 0.44, "share_of_its_oxygens_on_Hf": 0.56}}, "Si_O_Si_bridges": 42, "oxygens_on_one_Si": 13, "O_O_bonds": 0}, "structure_from_the_learned_potentials": {"cell_angstrom": [10.5, 10.5, 29.0], "elements": "O O Si O O Si O O O O Si Si O Si O O Si Si Si O Si O O O Si Si O O O O Si Si O O O O Si O O O O O Si O Si Si O Si O O O O Si O O O O O O O O Si O Si Si Si O O Si O O O O O Hf O O O O O O Hf Hf Hf Hf O Hf Hf O O O O O O O Hf O Hf O O O O O O Hf O Hf Hf O O Hf O Hf O O O O O Hf Hf Hf O O Hf O O O Hf O O O Hf Hf O O Hf O O O O Hf Hf O O O O Zr O Sc O Sc Sc O O O O O Sc Sc O Sc Zr O O O", "tags": "100111001101111001110010100101000110100000010100001100010110011111110101211221212111122111112222212112211222112221221111111122221112212212112222111111111111111111111", "positions_angstrom": [[10.494, 5.216, 11.634], [4.109, 6.675, 7.508], [1.584, 4.051, 8.031], [9.367, 10.028, 12.203], [4.031, 4.891, 10.516], [9.579, 6.492, 12.257], [2.352, 7.379, 5.755], [8.678, 5.124, 7.648], [2.677, 1.799, 10.069], [9.08, 3.754, 9.786], [1.629, 8.667, 6.475], [7.078, 4.662, 12.842], [8.163, 5.893, 12.692], [1.671, 8.723, 9.694], [6.828, 10.265, 12.282], [1.655, 8.47, 8.102], [7.398, 9.168, 8.564], [9.387, 9.192, 10.821], [8.1, 10.031, 13.244], [2.52, 3.457, 12.274], [3.836, 0.393, 6.333], [2.869, 3.189, 7.563], [9.352, 7.585, 11.104], [0.127, 3.354, 7.867], [10.246, 7.27, 15.134], [7.943, 5.652, 6.284], [7.91, 9.407, 5.464], [2.904, 9.738, 9.919], [6.96, 10.434, 7.644], [0.278, 9.503, 10.057], [5.672, 6.67, 7.928], [6.789, 10.482, 6.023], [5.194, 10.15, 5.783], [1.916, 7.513, 10.75], [4.347, 9.501, 12.354], [5.534, 3.272, 6.689], [5.046, 6.616, 12.959], [0.074, 8.82, 5.987], [6.182, 8.06, 8.623], [6.534, 6.389, 6.596], [7.602, 4.289, 5.412], [2.514, 9.981, 6.081], [3.943, 3.288, 6.334], [5.064, 0.625, 10.414], [9.007, 8.393, 6.19], [5.311, 0.248, 12.022], [3.984, 0.674, 7.938], [2.973, 6.073, 6.502], [8.116, 2.613, 7.315], [3.692, 1.853, 5.579], [0.366, 2.522, 11.178], [1.34, 4.441, 9.666], [9.042, 3.619, 8.163], [3.614, 4.779, 5.68], [7.008, 1.477, 5.379], [5.66, 6.689, 11.415], [8.846, 6.849, 5.637], [8.857, 6.429, 15.472], [6.625, 4.274, 11.299], [8.65, 8.45, 7.788], [5.913, 5.393, 8.896], [3.686, 0.608, 9.556], [7.817, 3.721, 13.92], [10.489, 3.958, 10.566], [1.924, 2.114, 11.496], [5.581, 5.291, 10.516], [5.675, 5.188, 13.509], [2.151, 0.944, 12.588], [7.038, 2.917, 6.149], [8.06, 9.586, 9.959], [1.665, 5.462, 7.253], [8.139, 0.647, 14.409], [0.41, 5.948, 23.615], [6.649, 6.168, 19.321], [2.419, 4.143, 19.552], [8.05, 7.689, 21.606], [5.33, 0.694, 21.801], [8.746, 2.43, 16.586], [8.095, 2.437, 23.56], [0.843, 0.758, 17.9], [0.405, 2.448, 23.62], [5.12, 9.653, 18.242], [2.64, 7.721, 19.504], [7.461, 0.911, 16.198], [2.074, 4.462, 16.106], [0.403, 9.45, 23.621], [6.803, 4.188, 23.188], [4.974, 5.744, 17.915], [9.242, 9.46, 19.972], [1.226, 2.483, 19.74], [6.4, 9.444, 16.529], [3.952, 5.937, 19.828], [8.05, 4.186, 21.602], [8.095, 9.434, 23.566], [5.33, 4.193, 21.798], [1.552, 7.699, 23.192], [0.08, 0.696, 21.804], [2.342, 0.758, 19.471], [2.8, 7.705, 21.605], [3.85, 2.424, 19.882], [3.544, 5.897, 16.262], [8.05, 0.685, 21.608], [5.33, 7.696, 21.8], [8.79, 2.421, 19.668], [4.81, 2.387, 17.731], [0.078, 7.698, 21.805], [4.214, 2.444, 22.087], [6.801, 7.689, 23.191], [1.04, 4.192, 17.843], [9.219, 7.675, 18.063], [1.55, 0.698, 23.195], [8.1, 5.933, 23.561], [9.466, 2.443, 22.089], [6.239, 1.036, 18.508], [5.654, 2.442, 23.615], [2.846, 9.45, 23.565], [0.999, 6.363, 15.747], [1.398, 7.737, 17.868], [7.784, 4.405, 19.366], [7.952, 7.656, 19.56], [10.483, 9.354, 17.927], [6.342, 6.307, 16.639], [3.964, 9.461, 19.969], [7.897, 0.483, 19.508], [2.801, 4.196, 21.602], [2.851, 5.948, 23.556], [2.848, 2.451, 23.564], [9.468, 5.942, 22.089], [10.384, 8.704, 15.902], [6.093, 3.896, 18.368], [8.745, 0.111, 17.726], [9.464, 9.445, 22.092], [6.799, 0.688, 23.192], [1.413, 9.441, 19.604], [5.657, 5.942, 23.612], [4.218, 5.945, 22.083], [9.178, 5.919, 20.007], [0.08, 4.193, 21.804], [3.58, 4.064, 17.858], [1.429, 5.973, 19.729], [1.555, 4.196, 23.19], [4.213, 9.446, 22.09], [5.653, 9.441, 23.618], [2.801, 0.702, 21.608], [3.052, 2.895, 15.509], [8.114, 8.616, 14.023], [8.899, 4.207, 15.575], [10.456, 7.138, 13.48], [2.68, 8.773, 12.761], [6.674, 9.224, 19.47], [2.612, 7.662, 16.151], [10.279, 2.46, 18.108], [5.02, 1.531, 12.953], [8.978, 4.636, 17.795], [5.819, 1.99, 16.101], [5.517, 7.665, 14.083], [3.415, 6.639, 12.834], [10.493, 6.055, 18.318], [2.476, 5.531, 11.376], [3.7, 0.602, 17.884], [3.385, 2.174, 13.703], [6.94, 7.759, 15.42], [2.619, 8.817, 14.656], [4.1, 7.878, 17.896], [0.243, 3.937, 15.219]]}, "structure_after_r2SCAN": {"cell_angstrom": [10.5, 10.5, 29.0], "elements": "O O Si O O Si O O O O Si Si O Si O O Si Si Si O Si O O O Si Si O O O O Si Si O O O O Si O O O O O Si O Si Si O Si O O O O Si O O O O O O O O Si O Si Si Si O O Si O O O O O Hf O O O O O O Hf Hf Hf Hf O Hf Hf O O O O O O O Hf O Hf O O O O O O Hf O Hf Hf O O Hf O Hf O O O O O Hf Hf Hf O O Hf O O O Hf O O O Hf Hf O O Hf O O O O Hf Hf O O O O Zr O Sc O Sc Sc O O O O O Sc Sc O Sc Zr O O O", "tags": "100111001101111001110010100101000110100000010100001100010110011111110101211221212111122111112222212112211222112221221111111122221112212212112222111111111111111111111", "positions_angstrom": [[10.497, 5.12, 11.546], [4.109, 6.675, 7.508], [1.584, 4.051, 8.031], [9.319, 9.761, 12.256], [3.808, 4.977, 10.327], [9.434, 6.318, 12.024], [2.352, 7.379, 5.755], [8.678, 5.124, 7.648], [2.893, 1.814, 10.177], [9.107, 3.626, 9.796], [1.629, 8.667, 6.475], [6.834, 4.533, 12.656], [8.063, 5.597, 12.402], [1.61, 8.728, 9.678], [6.756, 9.763, 12.215], [1.655, 8.47, 8.102], [7.398, 9.168, 8.564], [9.321, 9.074, 10.784], [8.0, 9.686, 13.228], [2.708, 3.342, 12.443], [3.836, 0.393, 6.333], [2.869, 3.189, 7.563], [9.21, 7.441, 10.888], [0.127, 3.354, 7.867], [9.657, 7.225, 14.837], [7.943, 5.652, 6.284], [7.91, 9.407, 5.464], [2.795, 9.786, 9.93], [6.96, 10.434, 7.644], [0.209, 9.468, 10.068], [5.672, 6.67, 7.928], [6.789, 10.482, 6.023], [5.194, 10.15, 5.783], [1.818, 7.538, 10.753], [4.255, 9.285, 12.215], [5.534, 3.272, 6.689], [4.895, 6.622, 12.872], [0.074, 8.82, 5.987], [6.182, 8.06, 8.623], [6.534, 6.389, 6.596], [7.602, 4.289, 5.412], [2.514, 9.981, 6.081], [3.943, 3.288, 6.334], [5.154, 0.346, 10.307], [9.007, 8.393, 6.19], [5.321, -0.06, 11.908], [3.984, 0.674, 7.938], [2.973, 6.073, 6.502], [8.116, 2.613, 7.315], [3.692, 1.853, 5.579], [0.532, 2.448, 11.23], [1.351, 4.361, 9.66], [9.042, 3.619, 8.163], [3.614, 4.779, 5.68], [7.008, 1.477, 5.379], [5.527, 6.634, 11.342], [8.846, 6.849, 5.637], [8.388, 6.213, 15.277], [6.27, 4.114, 11.189], [8.65, 8.45, 7.788], [5.913, 5.393, 8.896], [3.733, 0.556, 9.552], [7.452, 3.462, 13.68], [10.54, 3.808, 10.542], [2.103, 2.07, 11.601], [5.372, 5.26, 10.427], [5.568, 5.211, 13.451], [2.282, 0.808, 12.623], [7.038, 2.917, 6.149], [8.049, 9.623, 9.946], [1.665, 5.462, 7.253], [7.796, 0.314, 14.358], [-0.382, 5.861, 23.28], [5.874, 6.013, 19.152], [1.609, 4.025, 19.248], [7.259, 7.602, 21.271], [4.538, 0.606, 21.466], [8.114, 2.344, 16.284], [7.303, 2.35, 23.226], [0.196, 0.641, 17.564], [-0.387, 2.361, 23.285], [4.396, 9.582, 17.864], [1.898, 7.63, 19.201], [6.794, 0.843, 15.921], [1.503, 4.335, 15.843], [-0.389, 9.363, 23.286], [6.011, 4.101, 22.853], [4.252, 5.672, 17.695], [8.458, 9.338, 19.645], [0.454, 2.352, 19.442], [5.837, 9.405, 16.29], [3.2, 5.897, 19.533], [7.259, 4.099, 21.268], [7.303, 9.347, 23.231], [4.538, 4.106, 21.463], [0.761, 7.612, 22.857], [-0.712, 0.609, 21.469], [1.656, 0.657, 19.138], [2.009, 7.618, 21.27], [3.078, 2.318, 19.546], [2.946, 5.811, 15.976], [7.258, 0.598, 21.273], [4.538, 7.61, 21.465], [8.014, 2.331, 19.364], [3.998, 2.342, 17.221], [-0.714, 7.611, 21.47], [3.423, 2.357, 21.752], [6.009, 7.602, 22.856], [0.296, 4.055, 17.499], [8.369, 7.648, 17.629], [0.759, 0.611, 22.86], [7.308, 5.846, 23.226], [8.674, 2.356, 21.754], [5.56, 0.989, 18.014], [4.862, 2.355, 23.28], [2.054, 9.363, 23.23], [0.378, 6.22, 15.543], [0.638, 7.601, 17.646], [7.035, 4.298, 19.001], [7.167, 7.548, 19.212], [9.806, 9.268, 17.662], [5.734, 6.415, 16.605], [3.206, 9.43, 19.621], [7.119, 0.389, 19.176], [2.009, 4.109, 21.267], [2.059, 5.861, 23.221], [2.056, 2.364, 23.229], [8.676, 5.855, 21.754], [10.015, 8.61, 15.673], [5.364, 3.817, 17.907], [8.105, 0.101, 17.466], [8.672, 9.358, 21.757], [6.008, 0.601, 22.857], [0.662, 9.362, 19.316], [4.865, 5.855, 23.277], [3.426, 5.858, 21.748], [8.424, 5.866, 19.643], [-0.712, 4.106, 21.469], [2.833, 4.049, 17.643], [0.659, 5.843, 19.413], [0.764, 4.109, 22.855], [3.422, 9.359, 21.756], [4.861, 9.354, 23.284], [2.009, 0.615, 21.274], [2.71, 2.743, 15.546], [8.112, 8.27, 14.033], [8.51, 4.048, 15.268], [10.197, 7.004, 13.274], [2.456, 8.992, 12.638], [5.9, 9.152, 19.143], [1.932, 7.57, 15.891], [9.563, 2.271, 17.841], [5.109, 1.252, 12.811], [8.251, 4.542, 17.476], [5.074, 1.834, 15.553], [5.411, 7.692, 13.948], [3.276, 6.59, 12.802], [9.754, 5.961, 17.951], [2.341, 5.577, 11.375], [3.005, 0.532, 17.524], [3.648, 1.984, 13.835], [6.629, 7.675, 15.442], [2.327, 8.812, 14.517], [3.344, 7.822, 17.598], [-0.16, 3.702, 14.844]]}, "run_times": ["melt and quench of 2 cells with the learned potential PET-MAD, 64 runs (165 atoms): 1,986 to 4,777 s each on 4 vCPUs (AMD EPYC, Intel Xeon).", "r²SCAN relaxation, 128 runs (165 atoms): 116 to 967 s each on 16 vCPUs (AMD EPYC, Intel Xeon).", "HSE06 single point, 4 runs (165 atoms): 430 to 681 s each on 16 vCPUs (AMD EPYC)."]}